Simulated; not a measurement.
{"formula": "Na2In2B2P4O16(OH)2", "space_group": "P2_1/c", "property": "orbital make-up of the electronic states", "method": {"name": "r²SCAN, with Löwdin's projections of the states", "program": "our DFT code", "known_error": "In our tests on 61 crystals, our DFT code and VASP agreed within 0.05 eV on a centre and 1 point on a share nine times in ten, but another choice of orbitals often changes a share by 10 to 60% of itself, and typically moves a centre by 0.1 eV, or by 0.3 for an early metal's d and 0.7 for a metal's p."}, "notes": ["Our DFT code projects the states on free atoms' orbitals, made orthogonal by Löwdin's method, and our own script averages over energy, so counts and shares are approximate.", "A shell's centre is the mean energy of the middle 80% of its filled states, over all its element's atoms, and its marks are the means around their 10% and 90% points. Its count includes its share of the bonds, so a formally empty shell has one too.", "What a shell has below the lowest energy that is counted, as in the 2s bands of N, O and F, is left out, so its count can be short.", "Energies are from the valence-band top, and states are counted down to −12 eV, or −17 for In 5s. A shell may have gaps between its marks, so its centre is a mean and needn't be a level. Weight in a distant band can pull a mark far out, and the centre too.", "The shares of the highest filled and the lowest empty state are means over any states that are degenerate with them. Those within 0.3 eV can differ, since a flatter band nearby can outweigh that state.", "These states are calculated without spin–orbit coupling, which would split In 5p.", "The remaining notes are on the crystal's structure and ground state.", "The gap in r²SCAN is typically 20 to 30% too narrow, by our tests."], "caution": "Some of these results are doubtful; see the notes after them.", "structure": {"cell": {"a": 5.156, "b": 16.977, "c": 9.001, "beta": 121.87}, "sites": [["Na", "4e", 0.0162, 0.1685, 0.1583], ["In", "4e", 0.4883, 0.6594, 0.8096], ["H", "4e", 0.6297, 0.4914, 0.1559], ["B", "4e", 0.3534, 0.5237, 0.2435], ["P", "4e", 0.2451, 0.6684, 0.0875], ["P", "4e", 0.2604, 0.0901, 0.9239], ["O", "4e", 0.0164, 0.6392, 0.6271], ["O", "4e", 0.0489, 0.1991, 0.5724], ["O", "4e", 0.1581, 0.5873, 0.1318], ["O", "4e", 0.1638, 0.0197, 0.7923], ["O", "4e", 0.3593, 0.7201, 0.2492], ["O", "4e", 0.3616, 0.0558, 0.107], ["O", "4e", 0.4496, 0.0291, 0.6506], ["O", "4e", 0.5012, 0.658, 0.0497], ["O", "4e", 0.52, 0.1346, 0.9287]], "relaxed_in": "r²SCAN", "starting_structure": "a calculated one from the Materials Project"}, "values": {"filled_shells": {"In 5s": {"electrons_per_atom": 0.5, "centre_eV": -5.95, "lower_mark_eV": -7.9, "upper_mark_eV": -2.5}, "In 5p": {"electrons_per_atom": 0.7, "centre_eV": -4.31, "lower_mark_eV": -6.6, "upper_mark_eV": -1.8}, "H 1s": {"electrons_per_atom": 0.3, "centre_eV": -6.26, "lower_mark_eV": -7.6, "upper_mark_eV": -3.2}, "B 2p": {"electrons_per_atom": 1.1, "centre_eV": -6.32, "lower_mark_eV": -8.7, "upper_mark_eV": -3.1}, "P 3p": {"electrons_per_atom": 1.1, "centre_eV": -4.98, "lower_mark_eV": -7.7, "upper_mark_eV": -2.3}, "O 2p": {"electrons_per_atom": 5.0, "centre_eV": -2.72, "lower_mark_eV": -6.9, "upper_mark_eV": -0.4}}, "shares_within_0.3_eV_of_the_valence_band_top_percent": {"O 2p": 98, "the rest": 2}, "shares_within_0.3_eV_of_the_conduction_band_bottom_percent": {"In 5s": 37, "O 2p": 10, "H 1s": 3, "In 5p": 1, "P 3p": 1, "the rest": 47}, "shares_of_the_highest_filled_state_percent": {"O 2p": 98, "the rest": 1}, "shares_of_the_lowest_empty_state_percent": {"In 5s": 35, "O 2p": 8, "H 1s": 3, "P 3p": 1, "In 5p": 1, "the rest": 52}}, "ground_state": {"method": "r²SCAN", "program": "our DFT code", "energy_above_hull_meV_per_atom": 0, "magnetic_order": "none"}, "notes_on_the_results": {"notes": ["The rest of the states lies in shells that aren't named, such as most elements' outer s, or in no orbital, as between the atoms. At the conduction-band bottom it is so large that the named shells are a poor description. Most metals' empty p shells aren't projected on, so their neighbours' counts and shares take in part of that weight."]}, "run_times": {"this_property": ["Our DFT code, r²SCAN single point with density of states (60 atoms, 60 k-points, 352-point k-mesh for the density of states): 3.8 min on 16 vCPUs (Intel Xeon)."]}}